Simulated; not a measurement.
{"formula": "Cu5As2", "space_group": "Ibam", "property": "relaxed structure and formation energy", "method": {"name": "r²SCAN", "program": "dft", "known_error": "On compounds other than oxides and halides in our tests, it missed measured formation enthalpies by 0.06 eV per atom and volumes by 1.6% on average. Its competing phases and elements may have used any of our builds. Put on one zero, their energies agreed within 0.13 meV per atom in nine of ten, but about one magnetic run in fifty ended in another state."}, "notes": ["The hull is built from a list of measured and predicted phases of these elements, in the same method. Most of those were relaxed by a learned potential and then loosely by DFT, which in a few left the potential's cell as it was.", "In our tests the cohesive energies of 22 transition metals missed by 0.4 eV per atom on average, and a compound carries its elements' errors in proportion.", "The states at the Fermi level are averaged over about 0.1 eV.", "A label such as Cu1 counts that element's sites, in the structure's order.", "The formation energy is relative to fcc Cu and black As (not its usual form).", "Our list of phases has no other structure of this formula, so none was compared."], "values": {"formation_energy_eV_per_atom": 0.048, "energy_above_hull_meV_per_atom": 52, "cohesive_energy_eV_per_atom": 3.55, "band_gap_eV": 0.0, "states_at_fermi_level_per_eV_per_atom": 0.3, "unenhanced_sommerfeld_coefficient_mJ_per_K2_per_mol_of_atoms": 0.72, "density_g_per_cm3": 8.26, "volume_Å3_per_atom": 13.43, "magnetic_order": "none", "dimensions_of_bonding": 3, "is_polar": false, "nearest_neighbours_Å": {"Cu–As": 2.47}, "neighbours": {"Cu1": "4 As at 2.53 Å and 8 Cu (4 at 2.59, 2 at 2.64 and 2 at 2.77 Å) [CuAs₄ tetrahedron, angles 99 to 116°]", "Cu2": "4 As (2 at 2.50 and 2 at 2.59 Å) and 9 Cu at 2.61 to 3.00 Å [CuAs₄ tetrahedron, angles 95 to 118°]", "Cu3": "4 As (1 at 2.47, 1 at 2.54 and 2 at 2.78 Å) and 6 Cu (2 at 2.59, 2 at 2.61 and 2 at 2.72 Å) [1 more As at 3.23 Å]", "As": "10 Cu at 2.47 to 2.78 Å"}, "lowest_mixture_of_other_formulas": [{"formula": "Cu", "share_of_atoms": 0.686}, {"formula": "CuAs10", "space_group": "P-1", "share_of_atoms": 0.314, "formation_energy_eV_per_atom": -0.011, "structure_is_by_analogy": true}], "energy_above_that_mixture_meV_per_atom": 52}, "measured": ["Measured at an unlisted temperature: a = 5.977 Å, b = 11.577 Å and c = 5.491 Å (Liebisch and Schubert, Journal of the Less Common Metals, 1971; COD 9012384). The relaxed volume is 1.0% smaller. In the measured cell, the relaxed fractional coordinates put every atom within 0.22 Å of its measured place.", "Measured on Cu5As2 (koutekite): density 8.437 g/cm³ (from X-ray cell).", "Measured on Cu5As2 (koutekite): density 8.48 g/cm³ (directly measured).", "Measured on Cu5As2 (koutekite, hexagonal, P63/mmc): density 8.38 g/cm³ (calculated from unit cell, X-ray).", "Measured: volume 13.57 Å³/atom (diffraction)."], "structure": {"cell": {"a": 5.937, "b": 11.457, "c": 5.531}, "sites": [["Cu", "4a", 0, 0, 0.25], ["Cu", "8g", 0, 0.2303, 0.25], ["Cu", "8j", 0.1909, 0.3961, 0], ["As", "8j", 0.2242, 0.6172, 0]], "relaxed_in": "r²SCAN", "before_relaxation": {"source": "a measured one from the Crystallography Open Database", "space_group": "Ibam", "cell": {"a": 5.977, "b": 11.577, "c": 5.491}, "sites": [["Cu", "4a", 0, 0, 0.25], ["Cu", "8g", 0, 0.236, 0.25], ["Cu", "8j", 0.165, 0.409, 0], ["As", "8j", 0.238, 0.618, 0]]}}, "notes_on_the_results": {"notes": ["DFT reaches this structure both by itself and after a learned potential has taken the relaxation's first steps. No distortion of lower symmetry was looked for, except any that an order of spins or orbitals brings, so the crystal may be unstable against one.", "Through its 4 As, Cu1 shares edges with 8 Cu, and corners with 20 Cu (Cu–As–Cu 99 to 169°). Through its 4 As, Cu2 shares edges with 7 Cu, and corners with 22 Cu (Cu–As–Cu 62 to 169°). Through its 4 As, Cu3 shares edges with 9 Cu, and corners with 18 Cu (Cu–As–Cu 62 to 170°).", "The relaxed crystal is itself among the listed phases, one from the Materials Project, and the Materials Project or the COD lists a sample in its space group.", "No lower state came from starting with parallel spins."]}, "run_times": {"relaxation_and_ground_state": ["r²SCAN single point, 3 runs (14 atoms): from 14 s (48 k-points, spin-polarised) to 15 s (200 k-points, light settings) on 4 vCPUs (AMD EPYC), summing to 44 s.", "r²SCAN single point, 3 runs (14 atoms): from 10 s (576 k-points) to 12 s (200 k-points, spin-polarised, light settings) on 16 vCPUs, summing to 34 s.", "r²SCAN relaxation, 2 runs (14 atoms): 14 s (240 k-points, 5 steps) and 32 s (576 k-points, 6 steps) on 16 vCPUs.", "r²SCAN relaxation (14 atoms, 75 k-points, 6 steps): 20 s on 4 vCPUs (AMD EPYC).", "r²SCAN single point with band energies (14 atoms, 245 k-points, bands at 195 k-points): 14 s on 16 vCPUs (AMD EPYC).", "Together these used 29 vCPU-minutes."]}}